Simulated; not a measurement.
{"material": "amorphous SiO₂/largely crystalline HfO₂ with an oxide layer of 75% Rb and 25% Y", "family": "dipole layers between amorphous silica and largely crystalline hafnia", "design": {"dopant": "Rb", "codopant": "Y", "share": 25}, "added_cations_1e14_per_cm2": {"Rb": 5.44, "Y": 1.81}, "method": "Learned potentials made this structure. NEP89 quenched the two films, and PET-MAD relaxed them, and then, with every mass set to 25 u, melted the middle of the stack at 5000 K, held it at 3200 K for 4.5 ps, cooled it to 1400 K in 9 ps and then to 100 K, and relaxed it. r²SCAN at 500 eV (PAW, Γ point, dipole correction) then relaxed it for up to 12 steps, towards 0.12 eV/Å. Atoms tagged 0 stayed where the potentials put them, and those tagged 2 moved as one body. The undoped stacks' and crystalline oxides' values were calculated beforehand in the DFT code, with the same PAW files. A threshold shift is the vacuum step of a blank, which is the same stack with a layer of HfO₂, less this stack's.", "check_against_measurements": "This method missed its check: for six elements, differences between mean shifts were 0.32 V off, where 0.25 was allowed and predicting no change gives 0.44. That supports a large change's direction, and not its size. The other quantities are unchecked. No measured shift was compared for Rb. Measured with Y alone, in other stacks: −0.14 V for 0.1 nm of its oxide, and −0.22 V for 0.7 nm (Zheng et al., IEEE Transactions on Electron Devices, 2022).", "limits": "There is no silicon channel, gate metal or fixed charge, and the layer was put at the interface by hand. The potentials have no explicit long-range electrostatics. PET-MAD's energies favour large dipoles more than r²SCAN's do, so it probably exaggerates differences between layers. The slab's free faces can set its gap. The melt's height is fixed by an assumed volume for each oxide, which the added thickness mostly repeats.", "note": "This is one small glass. Its step scatters from glass to glass by 0.6 to 1.2 V, depending on the layer, so only the mean of many is a prediction. A state's shares are as the DFT code divides it among the atoms, and another division would give other shares.", "zero_of_the_shifts": "The blank only adds HfO₂ to HfO₂, which should shift nothing, yet its vacuum step lies 0.26 ± 0.05 V from that of the stack with no layer, for an unknown cause. So the zero of these shifts is unsure by about that much, and those from the blank were mostly more negative than the measured ones.", "threshold_shift_of_all_cells_V": {"mean": -1.668, "standard_error": 0.107, "cells": 122, "mean_from_the_stack_with_no_layer": -1.406}, "r2SCAN": {"vacuum_step_hafnia_less_silica_eV": 0.776, "slab_gap_eV": 3.253, "highest_filled_state_shares": {"O": 0.94, "Si": 0.0, "Hf": 0.05, "Rb": 0.01, "Y": 0.0}, "lowest_empty_state_shares": {"O": 0.67, "Si": 0.29, "Hf": 0.0, "Rb": 0.04, "Y": 0.0}, "threshold_shift_V": -2.361, "largest_force_left_eV_per_angstrom": 0.092, "dopants": {"Rb": {"effective_coordination_number": 6.44, "oxygen_bond_angstrom": 2.958, "share_of_its_oxygens_on_Si": 0.64, "share_of_its_oxygens_on_Hf": 0.45}, "Y": {"effective_coordination_number": 5.23, "oxygen_bond_angstrom": 2.262, "share_of_its_oxygens_on_Si": 0.5, "share_of_its_oxygens_on_Hf": 0.67}}, "Si_O_Si_bridges": 44, "oxygens_on_one_Si": 8, "O_O_bonds": 0}, "structure_from_the_learned_potentials": {"cell_angstrom": [10.5, 10.5, 29.0], "elements": "O O Si O O O O Si O O O Si O O O Si O Si Si O O O O O O O Si O Si Si O O O Si O O Si O Si O Si O O O O Si O O Si O Si O O O O Si O O Si O O Si Si O O Si Si O Si Si O O O Hf O Hf O Hf Hf Hf Hf Hf O O O O O Hf O O O O O O O Hf O Hf O Hf O Hf O O Hf O Hf O Hf O O O Hf O O O O Hf O O O O O Hf O Hf Hf O O O Hf O Hf O O O O Hf O Hf O O O O Rb Rb Rb Rb O Y Rb Y O O O O O Rb", "tags": "01110110011110011111010011011001010100000110011000001100011110110000110111122212122222121112121122212221112212111122212212121121121111112222212111111111111111", "positions_angstrom": [[8.967, 6.445, 8.114], [9.992, 10.497, 13.126], [1.959, 4.534, 11.882], [4.943, 6.929, 9.587], [9.405, 0.626, 8.0], [8.292, 5.863, 12.302], [9.085, 4.728, 10.142], [9.169, 3.607, 6.245], [5.308, 5.463, 5.287], [5.966, 2.79, 13.408], [8.294, 8.594, 12.461], [7.663, 7.286, 11.778], [3.653, 7.529, 11.878], [7.286, 8.563, 7.878], [1.901, 3.538, 7.527], [1.983, 9.999, 10.768], [8.703, 0.047, 10.621], [2.051, 4.355, 8.951], [9.777, 10.336, 9.419], [2.775, 9.34, 9.5], [4.008, 9.13, 7.367], [3.673, 4.664, 9.032], [6.119, 5.39, 7.719], [0.86, 5.498, 8.788], [2.074, 7.487, 14.06], [7.432, 0.591, 12.822], [3.455, 10.267, 8.362], [6.394, 4.681, 10.996], [2.132, 7.452, 12.461], [6.698, 5.622, 6.167], [3.082, 10.198, 5.205], [0.71, 0.238, 10.077], [2.336, 0.606, 7.539], [8.725, 10.213, 12.273], [7.866, 4.524, 5.82], [3.215, 0.514, 11.271], [9.377, 0.523, 6.374], [7.292, 7.122, 5.812], [1.704, 3.716, 5.925], [3.676, 7.601, 5.072], [1.979, 0.696, 5.944], [1.526, 8.867, 11.821], [5.248, 9.386, 10.721], [3.804, 6.419, 7.251], [4.608, 0.813, 8.885], [1.53, 4.067, 14.768], [5.786, 1.52, 11.068], [8.884, 2.026, 5.921], [8.414, 7.812, 8.789], [9.402, 3.874, 7.831], [4.685, 5.792, 8.442], [0.396, 0.261, 5.796], [1.656, 3.77, 10.422], [1.306, 2.736, 15.667], [2.661, 4.949, 5.362], [9.754, 5.168, 8.735], [0.123, 4.007, 5.563], [8.073, 2.969, 11.824], [6.777, 1.999, 12.317], [3.517, 4.532, 12.082], [7.766, 7.422, 10.185], [7.172, 8.71, 6.244], [7.944, 4.54, 11.289], [1.197, 3.806, 13.148], [8.358, 9.813, 5.875], [4.127, 9.036, 5.75], [3.829, 6.07, 5.668], [2.122, 2.226, 5.368], [4.934, 7.787, 10.961], [4.721, 0.433, 10.563], [5.762, 9.239, 5.578], [9.712, 8.767, 8.992], [2.046, 5.204, 17.764], [7.181, 5.265, 16.507], [4.128, 1.608, 19.701], [3.945, 9.442, 22.394], [0.443, 5.561, 23.874], [2.192, 1.606, 23.497], [2.142, 6.515, 16.016], [7.44, 4.198, 22.404], [5.655, 5.404, 19.819], [2.193, 6.858, 23.502], [9.183, 5.608, 21.922], [7.445, 8.006, 23.928], [9.181, 0.357, 21.911], [0.443, 8.004, 23.924], [9.577, 7.457, 19.143], [0.442, 4.195, 22.399], [7.53, 9.615, 20.232], [3.64, 7.63, 16.701], [1.523, 2.228, 18.9], [5.696, 8.328, 22.113], [7.392, 1.643, 20.124], [2.192, 5.607, 21.918], [4.248, 6.734, 19.397], [0.5, 8.717, 18.41], [7.44, 2.753, 23.926], [7.442, 9.444, 22.394], [9.189, 3.082, 22.11], [9.046, 5.672, 19.796], [9.192, 8.328, 22.11], [0.442, 9.443, 22.395], [7.437, 0.311, 23.868], [0.435, 4.787, 20.116], [7.641, 8.343, 18.5], [0.421, 10.043, 20.18], [9.188, 1.607, 23.496], [5.691, 3.081, 22.112], [3.784, 8.469, 18.536], [5.694, 5.61, 21.92], [2.284, 9.932, 18.166], [6.002, 4.6, 17.991], [2.369, 0.743, 19.775], [6.201, 1.46, 17.935], [3.944, 0.308, 23.867], [2.194, 3.078, 22.107], [0.443, 2.751, 23.919], [9.065, 0.526, 19.768], [5.69, 0.358, 21.908], [3.943, 8.002, 23.924], [7.45, 4.287, 20.247], [2.193, 8.328, 22.11], [1.893, 7.562, 19.323], [5.694, 6.857, 23.507], [5.72, 9.207, 18.295], [5.739, 0.474, 19.648], [5.69, 1.604, 23.497], [7.613, 7.254, 16.836], [3.901, 4.406, 20.294], [0.434, 0.31, 23.867], [7.482, 2.893, 18.377], [0.785, 7.905, 16.631], [2.332, 5.632, 19.696], [9.327, 2.061, 18.458], [8.932, 4.803, 18.035], [7.718, 3.369, 16.365], [7.439, 5.561, 23.884], [9.191, 6.858, 23.506], [3.939, 2.75, 23.926], [3.943, 4.194, 22.401], [2.19, 0.355, 21.914], [0.497, 5.158, 15.439], [3.942, 5.56, 23.876], [7.173, 6.787, 19.688], [5.692, 8.473, 15.082], [3.957, 2.812, 17.024], [9.537, 7.368, 14.65], [9.242, 2.367, 14.403], [6.242, 5.652, 14.863], [5.303, 4.815, 13.085], [6.817, 2.671, 8.719], [0.389, 3.561, 17.659], [6.056, 7.262, 12.063], [1.42, 6.117, 11.833], [9.146, 9.762, 18.126], [2.974, 4.826, 14.963], [3.96, 9.612, 20.279], [1.551, 10.352, 14.936]]}, "structure_after_r2SCAN": {"cell_angstrom": [10.5, 10.5, 29.0], "elements": "O O Si O O O O Si O O O Si O O O Si O Si Si O O O O O O O Si O Si Si O O O Si O O Si O Si O Si O O O O Si O O Si O Si O O O O Si O O Si O O Si Si O O Si Si O Si Si O O O Hf O Hf O Hf Hf Hf Hf Hf O O O O O Hf O O O O O O O Hf O Hf O Hf O Hf O O Hf O Hf O Hf O O O Hf O O O O Hf O O O O O Hf O Hf Hf O O O Hf O Hf O O O O Hf O Hf O O O O Rb Rb Rb Rb O Y Rb Y O O O O O Rb", "tags": "01110110011110011111010011011001010100000110011000001100011110110000110111122212122222121112121122212221112212111122212212121121121111112222212111111111111111", "positions_angstrom": [[8.967, 6.445, 8.114], [10.0, 10.498, 13.069], [2.086, 4.68, 11.766], [5.007, 6.983, 9.486], [9.405, 0.626, 8.0], [8.294, 5.919, 12.277], [9.114, 4.727, 10.152], [9.169, 3.607, 6.245], [5.308, 5.463, 5.287], [5.869, 2.848, 13.425], [8.198, 8.667, 12.454], [7.623, 7.322, 11.782], [3.592, 7.729, 11.561], [7.286, 8.563, 7.878], [1.901, 3.538, 7.527], [1.959, 10.042, 10.727], [8.679, 0.086, 10.606], [2.06, 4.366, 8.934], [9.766, 10.352, 9.424], [2.732, 9.358, 9.468], [4.008, 9.13, 7.367], [3.681, 4.656, 8.989], [6.119, 5.39, 7.719], [0.86, 5.498, 8.788], [2.338, 7.618, 13.856], [7.43, 0.673, 12.844], [3.455, 10.267, 8.362], [6.416, 4.717, 10.914], [2.175, 7.545, 12.283], [6.698, 5.622, 6.167], [3.082, 10.198, 5.205], [0.702, 0.309, 10.035], [2.336, 0.606, 7.539], [8.692, 10.267, 12.262], [7.866, 4.524, 5.82], [3.228, 0.502, 11.252], [9.377, 0.523, 6.374], [7.292, 7.122, 5.812], [1.704, 3.716, 5.925], [3.676, 7.601, 5.072], [1.979, 0.696, 5.944], [1.417, 8.92, 11.741], [5.339, 9.442, 10.63], [3.804, 6.419, 7.251], [4.608, 0.813, 8.885], [1.932, 4.282, 14.627], [5.776, 1.566, 11.099], [8.884, 2.026, 5.921], [8.414, 7.812, 8.789], [9.402, 3.874, 7.831], [4.685, 5.792, 8.442], [0.396, 0.261, 5.796], [1.702, 3.79, 10.404], [1.774, 2.973, 15.55], [2.661, 4.949, 5.362], [9.754, 5.168, 8.735], [0.123, 4.007, 5.563], [8.052, 3.04, 11.89], [6.751, 2.086, 12.369], [3.642, 4.863, 11.808], [7.766, 7.459, 10.188], [7.172, 8.71, 6.244], [7.941, 4.591, 11.288], [1.475, 3.916, 13.069], [8.358, 9.813, 5.875], [4.127, 9.036, 5.75], [3.829, 6.07, 5.668], [2.122, 2.226, 5.368], [4.982, 7.848, 10.843], [4.748, 0.465, 10.556], [5.762, 9.239, 5.578], [9.708, 8.779, 8.998], [2.634, 5.553, 17.472], [7.578, 5.684, 16.172], [4.657, 1.997, 19.311], [4.499, 9.877, 22.04], [0.998, 5.996, 23.52], [2.746, 2.041, 23.144], [2.594, 6.844, 15.814], [7.995, 4.633, 22.05], [6.191, 5.844, 19.49], [2.748, 7.293, 23.148], [9.737, 6.043, 21.568], [7.999, 8.441, 23.575], [9.735, 0.792, 21.557], [0.997, 8.439, 23.571], [10.092, 7.872, 18.784], [0.997, 4.63, 22.046], [8.086, 10.046, 19.848], [4.103, 8.021, 16.34], [1.951, 2.602, 18.741], [6.25, 8.763, 21.759], [7.936, 2.073, 19.762], [2.746, 6.042, 21.565], [4.782, 7.154, 19.026], [1.029, 9.122, 18.102], [7.995, 3.188, 23.573], [7.997, 9.879, 22.04], [9.744, 3.517, 21.756], [9.564, 6.099, 19.457], [9.746, 8.763, 21.756], [0.996, 9.878, 22.042], [7.992, 0.746, 23.514], [0.971, 5.22, 19.742], [8.183, 8.76, 18.123], [0.956, 10.42, 19.838], [9.743, 2.042, 23.142], [6.245, 3.516, 21.759], [4.317, 8.884, 18.173], [6.248, 6.045, 21.567], [2.805, 10.336, 17.794], [6.488, 4.989, 17.686], [2.907, 1.119, 19.451], [6.748, 1.868, 17.571], [4.498, 0.743, 23.513], [2.749, 3.513, 21.754], [0.997, 3.186, 23.566], [9.612, 0.948, 19.409], [6.244, 0.793, 21.555], [4.498, 8.438, 23.571], [7.979, 4.718, 19.905], [2.747, 8.763, 21.756], [2.436, 7.978, 18.987], [6.249, 7.292, 23.153], [6.254, 9.611, 17.912], [6.283, 0.882, 19.282], [6.245, 2.039, 23.143], [8.121, 7.664, 16.453], [4.454, 4.834, 19.949], [0.989, 0.746, 23.513], [8.002, 3.326, 18.046], [1.264, 8.239, 16.337], [2.893, 6.062, 19.393], [9.818, 2.442, 18.039], [9.423, 5.174, 17.731], [8.164, 3.839, 15.981], [7.994, 5.996, 23.53], [9.746, 7.293, 23.152], [4.494, 3.185, 23.573], [4.497, 4.63, 22.047], [2.744, 0.79, 21.56], [0.974, 5.417, 15.301], [4.497, 5.995, 23.522], [7.702, 7.22, 19.312], [6.177, 8.96, 14.828], [4.473, 3.183, 16.771], [9.991, 7.659, 14.365], [9.607, 2.383, 14.384], [6.434, 5.996, 14.652], [5.248, 4.932, 13.18], [6.809, 2.695, 8.776], [0.886, 3.965, 17.475], [6.006, 7.294, 12.004], [1.41, 6.211, 11.729], [9.701, 10.181, 17.751], [3.416, 5.011, 14.649], [4.516, 10.013, 19.911], [1.948, 10.625, 14.718]]}, "run_times": ["melt and quench of 2 cells with the learned potential PET-MAD, 64 runs (158 atoms): 3,027 to 5,849 s each on 4 vCPUs (AMD EPYC).", "r²SCAN relaxation, 123 runs (158 atoms): 144 to 1,060 s each on 16 vCPUs (AMD EPYC, Intel Xeon).", "HSE06 single point, 4 runs (158 atoms): 428 to 952 s each on 16 vCPUs (AMD EPYC, Intel Xeon)."]}